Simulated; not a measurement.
{"material": "BaCuP", "space_group": "P6_3/mmc (194)", "method": "Plane-wave PAW DFT in our DFT code, on a perfect, fully ordered crystal, which may really be disordered, or stable only at another pressure or temperature. The main method, r²SCAN, relaxed it at 0 K within its space group, and searched its primitive cell for a lower electronic or magnetic state. Its Fermi surface is in r²SCAN, PBEsol, LAK (the meta-GGA of Lebeda, Aschebrock and Kümmel), HSE06 and r²SCAN with spin–orbit coupling, all from that structure and any moments, with no further search. Spin–orbit coupling is left out unless it's named. The interpolated bands were cut into sheets at a row of energies, for a thermal mean at 295 K, and Chambers's formula was summed over the electrons' semiclassical orbits on them, without magnetic breakdown. Except in any section on phonons, the scattering isn't calculated. Every state is assumed to have either the same mean free path λ or the same relaxation time, whose size then cancels from the weak-field Hall coefficient. The Hall tensors for assumed scattering in r²SCAN, PBEsol, LAK, HSE06 and r²SCAN with spin–orbit coupling, at 295 K, and any bands' parts of them, come instead from further runs, in which our own code summed the weak-field limit of Chambers's formula over the sheets' triangles, with no orbits. Those sheets were cut at the usual accuracy.", "definitions": "The Hall tensor R is that of E = (R B) × J, and is negative for electrons. Its mean is a third of its trace. The Hall density is 1/|eR|, from that mean, and counts the carriers only for a single round pocket. ρλ is the resistivity times an equal path, and its mean is that of the mean conductivity. The Hall mobility is the size of the mean R over the mean resistivity, so in an anisotropic metal it mixes directions. It's left out where the anisotropy is extreme, or puts it above the mobility for every choice of axes. The ballistic conductance is per area of the named plane. x lies along a, y in the plane of a and b, and z at right angles to both.", "tests": "Our tests, as shares of a Hall tensor's largest component (or of 0.5e-10 m³/C, if that is more), for assumed scattering: in the main method, finer meshes and sheets moved about 4,000 metals' tensors at 0 K by a median 0.3%, about one in 100 by over 10%, and the worst by 56%. Our own sum over the triangles stands in for the orbits where the usual sheets failed, where ρλ differs over tenfold between directions, or where the tensors at 0 and 295 K lie very far apart. In PBEsol, VASP with BoltzTraP2 repeated 131 cells of up to 8 atoms within a median 2.5% for equal paths and 5% for equal times, though a tenth were over about 20% off, and the worst 73%. The finer settings moved the mean transverse magnetoresistance at 100 T nm by a median 0.3% of itself and up to 20%, where it's over 0.001%. HSE06's k-mesh is twice as coarse as the others', and neither it nor the phonons' meshes were tested.", "lab_check": "Our Hall coefficients missed their lab check, which was fixed beforehand for equal paths. In 15 nonmagnetic compounds at room temperature, two of them silicides and none an aluminide, the main method's differed from the measured ones by a median 59%, with one sign wrong, and 5 of 14 elements' signs were wrong too. For equal times the compounds' differed by 57%, with no sign wrong. With the phonons' own scattering they differed by 39%, with no sign wrong, in the 14 that gave a value. Most of the measurements are of films or were read off figures, and three doubtful ones were left out. Other studies of three of our worst misses, which we looked for only afterwards, differ from those used by up to tenfold and lie nearer to ours, so these figures may overstate our errors up to twofold.", "series": ["Crystals in P6_3/mmc with 2 Cu, 2 P and 2 X in the primitive cell: Hall coefficients", "Crystals in P6_3/mmc with 2 Ba, 2 Cu and 2 X in the primitive cell: Hall coefficients"], "doubts": ["Some of these results are doubtful; see the notes after them."], "with_the_phonons'_scattering": "Its phonons weren't calculated, so its stability is unchecked too.", "Hall_coefficient_at_295_K_for_assumed_scattering_1e-10_m3_C": {"r²SCAN": {"equal_mean_free_paths": {"field along a": -45.9, "field along c": 31.2, "mean": -20.2}, "equal_relaxation_times": {"field along a": -37.8, "field along c": 80.6, "mean": 1.68}}, "PBEsol": {"equal_mean_free_paths": {"field along a": -25.7, "field along c": 17.2, "mean": -11.4}, "equal_relaxation_times": {"field along a": -24.7, "field along c": 42.9, "mean": -2.19}}, "LAK": {"equal_mean_free_paths": {"field along a": -69.5, "field along c": 47.8, "mean": -30.4}, "equal_relaxation_times": {"field along a": -52.0, "field along c": 122.0, "mean": 5.95}}, "HSE06": {"equal_mean_free_paths": {"field along a": -740.0, "field along c": 1050.0, "mean": -142.0}, "equal_relaxation_times": {"field along a": -332.0, "field along c": 2170.0, "mean": 503.0}}, "r²SCAN with spin–orbit coupling": {"equal_mean_free_paths": {"field along a": -47.2, "field along c": 30.4, "mean": -21.3}, "equal_relaxation_times": {"field along a": -39.3, "field along c": 76.0, "mean": -0.853}}}, "its_mean_for_equal_paths": {"sign": "All 5 methods with a value have it negative, though they share that assumption.", "range_across_methods_1e-10_m3_C": 131.0, "as_percent_of_their_mean_size": 290.0, "equal_times_give_the_opposite_sign_in": ["r²SCAN", "LAK", "HSE06"]}, "from_that_mean": {"PBEsol": {"sign": "as of electrons", "Hall_density_1e22_per_cm3": 0.548, "Hall_density_per_atom": 0.128, "Hall_mobility_for_each_nm_of_path_cm2_V_s": 1.65}, "r²SCAN with spin–orbit coupling": {"sign": "as of electrons", "Hall_density_1e22_per_cm3": 0.292, "Hall_density_per_atom": 0.0682, "Hall_mobility_for_each_nm_of_path_cm2_V_s": 2.01}}, "by_band_in_r²SCAN_for_equal_paths": {"about": "The bands near the Fermi level, upwards in energy, but for those with next to no part. Two that a screw axis sticks together on a face of the zone count as one.", "bands": [{"percent_of_the_conductivity": 0.2, "part_of_the_mean_Hall_coefficient_1e-10_m3_C": 1.1}, {"percent_of_the_conductivity": 48.4, "part_of_the_mean_Hall_coefficient_1e-10_m3_C": 45.9}, {"percent_of_the_conductivity": 51.4, "part_of_the_mean_Hall_coefficient_1e-10_m3_C": -67.2}]}, "magnetoresistance": {"about": "The rise of the resistivity in a field, in % and to no finer than 0.001, for equal paths. It depends only on the field times the path. A mean is over fields and currents along x, y and z. These values have no lab check.", "transverse_mean": {"r²SCAN": {"100 T nm": 1.4, "1000 T nm": 100.0}, "PBEsol": {"100 T nm": 1.4, "1000 T nm": 67.0}, "LAK": {"100 T nm": 1.7, "1000 T nm": 130.0}, "HSE06": {"100 T nm": 6.9, "1000 T nm": 410.0}, "r²SCAN with spin–orbit coupling": {"100 T nm": 1.5, "1000 T nm": 99.0}}, "longitudinal_mean": {"r²SCAN": {"100 T nm": 0.048, "1000 T nm": 1.4}, "PBEsol": {"100 T nm": 0.064, "1000 T nm": 1.5}, "LAK": {"100 T nm": 0.048, "1000 T nm": 1.2}, "HSE06": {"100 T nm": 0.16, "1000 T nm": 1.6}, "r²SCAN with spin–orbit coupling": {"100 T nm": 0.05, "1000 T nm": 1.4}}, "in_r²SCAN_at_100_T_nm": {"field along x": {"current along x": 0.054, "current along y": 0.81, "current along z": 1.3}, "field along y": {"current along x": 0.81, "current along y": 0.054, "current along z": 1.3}, "field along z": {"current along x": 2.0, "current along y": 2.0, "current along z": 0.035}}}, "Fermi_surface": {"r²SCAN": {"rho_lambda_1e-16_ohm_m2": {"along a": 88.1, "along c": 177.0, "mean": 106.0}, "mean_speed_1e5_m_s": 4.23, "ballistic_conductance_1e15_S_m2": {"(0001)": 0.049, "(10-10)": 0.0788, "(11-20)": 0.0789, "(10-11)": 0.0762}}, "PBEsol": {"rho_lambda_1e-16_ohm_m2": {"along a": 56.9, "along c": 119.0, "mean": 69.0}, "mean_speed_1e5_m_s": 4.59, "ballistic_conductance_1e15_S_m2": {"(0001)": 0.0718, "(10-10)": 0.121, "(11-20)": 0.121, "(10-11)": 0.117}}, "LAK": {"rho_lambda_1e-16_ohm_m2": {"along a": 123.0, "along c": 236.0, "mean": 147.0}, "mean_speed_1e5_m_s": 3.75, "ballistic_conductance_1e15_S_m2": {"(0001)": 0.0365, "(10-10)": 0.0567, "(11-20)": 0.0567, "(10-11)": 0.0548}}, "HSE06": {"rho_lambda_1e-16_ohm_m2": {"along a": 1020.0, "along c": 1910.0, "mean": 1210.0}, "mean_speed_1e5_m_s": 2.61, "ballistic_conductance_1e15_S_m2": {"(0001)": 0.00454, "(10-10)": 0.00688, "(11-20)": 0.00687, "(10-11)": 0.00665}}, "r²SCAN with spin–orbit coupling": {"rho_lambda_1e-16_ohm_m2": {"along a": 88.3, "along c": 179.0, "mean": 106.0}, "mean_speed_1e5_m_s": 4.18, "ballistic_conductance_1e15_S_m2": {"(0001)": 0.0488, "(10-10)": 0.0788, "(11-20)": 0.0788, "(10-11)": 0.076}}}, "at_0_K": {"Hall_coefficient_1e-10_m3_C": {"r²SCAN": {"equal_mean_free_paths": {"field along a": -47.1, "field along c": 31.2, "mean": -21.0}, "equal_relaxation_times": {"field along a": -38.9, "field along c": 82.9, "mean": 1.68}}, "PBEsol": {"equal_mean_free_paths": {"field along a": -26.0, "field along c": 17.3, "mean": -11.6}, "equal_relaxation_times": {"field along a": -25.0, "field along c": 43.7, "mean": -2.09}}, "LAK": {"equal_mean_free_paths": {"field along a": -72.9, "field along c": 47.6, "mean": -32.8}, "equal_relaxation_times": {"field along a": -54.7, "field along c": 128.0, "mean": 6.19}}, "HSE06": {"equal_mean_free_paths": {"field along a": -6840.0, "field along c": 4000.0, "mean": -3230.0}, "equal_relaxation_times": {"field along a": -2070.0, "field along c": 15200.0, "mean": 3700.0}}, "r²SCAN with spin–orbit coupling": {"equal_mean_free_paths": {"field along a": -47.9, "field along c": 30.4, "mean": -21.8}, "equal_relaxation_times": {"field along a": -40.1, "field along c": 78.2, "mean": -0.686}}}, "largest_change_of_a_component_with_finer_meshes_and_sheets_in_r²SCAN": {"equal_mean_free_paths": {"1e-10_m3_C": 0.087, "percent_of_the_largest_component": 0.2}, "equal_relaxation_times": {"1e-10_m3_C": 0.24, "percent_of_the_largest_component": 0.3}}}, "copper_calculated_likewise": {"Hall_coefficient_at_295_K_1e-10_m3_C": {"with_the_phonons'_scattering": {"r²SCAN": -0.399, "PBEsol": -0.389, "RPBE": -0.477}, "equal_mean_free_paths": {"r²SCAN": -0.357, "PBEsol": -0.358, "LAK": -0.35, "HSE06": -0.375}, "equal_relaxation_times": {"r²SCAN": -0.452, "PBEsol": -0.453, "LAK": -0.444, "HSE06": -0.472}}, "transverse_magnetoresistance_at_100_T_nm_percent": {"r²SCAN": 0.027, "PBEsol": 0.027, "LAK": 0.027, "HSE06": 0.028}}, "structure_in_r²SCAN": {"conventional_cell": {"lengths_A": [4.1874, 4.1874, 9.2154], "angles_deg": [90.0, 90.0, 120.0]}, "primitive_vectors_A": [[4.1874, 0.0, 0.0], [-2.0937, 3.6264, 0.0], [0.0, 0.0, 9.2154]], "fractional_sites": [["Ba", 0.0, 0.0, 0.0], ["Ba", 0.0, 0.0, 0.5], ["Cu", 0.3333, 0.6667, 0.25], ["Cu", 0.6667, 0.3333, 0.75], ["P", 0.3333, 0.6667, 0.75], ["P", 0.6667, 0.3333, 0.25]]}, "notes_on_the_results": {"doubts": ["In HSE06 its Fermi surface is small, so a slight shift of its bands or slight doping could change these values greatly.", "The mean Hall coefficient's sign depends on the scattering: r²SCAN's for equal paths is the opposite of that for equal times, and so may be wrong.", "In r²SCAN its bands' parts of the mean Hall coefficient for equal paths nearly cancel, so unequal scattering could change even its sign.", "In r²SCAN its ρλ differs 2-fold between directions, so a polycrystal's Hall coefficient can lie far from this mean."]}, "run_times": ["r²SCAN relaxation of the crystal, with a search for lower electronic states, in our DFT code (6 atoms): 136 s on 32 vCPUs (Intel Xeon).", "r²SCAN Fermi sheets at 295 K, with their orbits in a magnetic field, in our DFT code (6 atoms): 285 s on 16 vCPUs (Intel Xeon).", "r²SCAN Fermi sheets at 0 K, with their orbits in a magnetic field, in our DFT code, 2 runs (6 atoms): 7 to 20 s each on 16 vCPUs (AMD EPYC).", "PBEsol Fermi sheets at 295 K, with their orbits in a magnetic field, in our DFT code (6 atoms): 204 s on 16 vCPUs (Intel Xeon).", "PBEsol Fermi sheets at 0 K, with their orbits in a magnetic field, in our DFT code (6 atoms): 21 s on 16 vCPUs (Intel Xeon).", "LAK Fermi sheets at 295 K, with their orbits in a magnetic field, in our DFT code (6 atoms): 25 s on 16 vCPUs (AMD EPYC).", "LAK Fermi sheets at 0 K, with their orbits in a magnetic field, in our DFT code (6 atoms): 13 s on 16 vCPUs (AMD EPYC).", "HSE06 Fermi sheets at 295 K, with their orbits in a magnetic field, in our DFT code (6 atoms): 38 s on 16 vCPUs (AMD EPYC).", "HSE06 Fermi sheets at 0 K, with their orbits in a magnetic field, in our DFT code (6 atoms): 24 s on 16 vCPUs (AMD EPYC).", "r²SCAN with spin–orbit coupling Fermi sheets at 295 K, with their orbits in a magnetic field, in our DFT code (6 atoms): 206 s on 16 vCPUs (Intel Xeon).", "r²SCAN with spin–orbit coupling Fermi sheets at 0 K, with their orbits in a magnetic field, in our DFT code (6 atoms): 59 s on 16 vCPUs (Intel Xeon).", "r²SCAN Fermi sheets at 295 K, for the sum over their triangles, in our DFT code (6 atoms): 63 s on 16 vCPUs (Intel Xeon).", "PBEsol Fermi sheets at 295 K, for the sum over their triangles, in our DFT code (6 atoms): 34 s on 16 vCPUs (AMD EPYC).", "LAK Fermi sheets at 295 K, for the sum over their triangles, in our DFT code (6 atoms): 36 s on 16 vCPUs (Intel Xeon).", "HSE06 Fermi sheets at 295 K, for the sum over their triangles, in our DFT code (6 atoms): 69 s on 16 vCPUs (AMD EPYC).", "r²SCAN with spin–orbit coupling Fermi sheets at 295 K, for the sum over their triangles, in our DFT code (6 atoms): 80 s on 16 vCPUs (AMD EPYC)."]}